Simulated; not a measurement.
{"formula": "Ba2RhPt", "space_group": "R3m", "property": "magnetic moments under pressure", "method": {"name": "r²SCAN+rVV10, from cells of slightly less and more volume with the shape and atoms relaxed, at 0 K", "program": "dft", "known_error": "In our tests of r²SCAN on three strongly magnetic metals, the net moment's fall with pressure was within 12% of the measured one in two of them, but three times too small in YFe₂, and in 29 crystals whose d ln m/d ln V was 1 or more, another meta-GGA found no magnetic order in half, and typically differed by a factor of two in the rest."}, "notes": ["The values leave out spin–orbit coupling.", "The remaining notes are on the crystal's structure and ground state.", "r²SCAN+rVV10 can give a metal moments that are too large, or that the real one lacks, and can choose the wrong order."], "caution": "Some of these results are doubtful; see the notes after them.", "values": {"log_moment_slope_with_log_volume": null, "hydrostatic_bulk_modulus_GPa": null}, "structure": {"cell": {"a": 4.457, "c": 25.316}, "sites": [["Ba", "3a", 0, 0, 0], ["Ba", "3a", 0, 0, 0.1595], ["Rh", "3a", 0, 0, 0.413], ["Pt", "3a", 0, 0, 0.7465]], "relaxed_in": "r²SCAN+rVV10", "starting_structure": "a calculated one from the Alexandria database"}, "ground_state": {"method": "r²SCAN+rVV10", "program": "dft", "energy_above_hull_meV_per_atom": 22, "magnetic_order": "ferromagnetic", "kind_of_order_is_decided_in_this_method": false}, "notes_on_the_results": {"notes": ["Under pressure the cell's shape doesn't follow smoothly, so the numbers that follow may be far off, and don't count as results. With 2% less and more volume (steps of 0.02 in ln V), and the shape and atoms relaxed, in the same magnetic order, the pressure changes by +0.35 and −0.32 GPa, which is a bulk modulus of 16.8 GPa. Each 1% of volume changes a by 0.11% and c by 0.79%. The integral of the spin density's size, which is 0.17 μB per atom, changes by +2.69% when squeezed and by −2.89% when stretched, so d ln m/d ln V is −1.39. The net moment changes by +0.019 and −0.019 μB per formula unit.", "Its elastic constants didn't settle whether the structure is mechanically stable, and these results are for it with its symmetry kept.", "The remaining notes are on the crystal's structure and ground state.", "The crystal's relaxation began in space group Cm with 4 atoms in the primitive cell, and ended within 0.03 Å of the higher symmetry of space group R3m.", "The magnetic order is undecided, since no order with opposed spins was tried."]}, "run_times": {"this_property": ["r²SCAN+rVV10 relaxation in a fixed cell, 9 runs (4 atoms, 1,575 k-points, spin-polarised): from 67 s (1 step) to 2.2 min (4 steps) on 16 vCPUs (AMD EPYC), summing to 15 min."]}}